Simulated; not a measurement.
{"material": "In on BP(001)", "family": "semiconductors under one contact", "design": {"semiconductor": "BP", "face": "(001)", "contact": "In"}, "name": "In on BP(001)", "semiconductor": "BP", "semiconductor_face": "(001)", "contact": "In", "contact_structure": "body-centred tetragonal", "contact_space_group": "I4/mmm", "spin": "none, so any magnetic order is left out", "terminating_element": null, "segregated_element": null, "method": "Periodic cells of alternating semiconductor and contact, each with two interfaces and its own orientation of the contact, which takes the strain. The learned potential PET-MAD chose each cell's endings and arrangement. Our DFT code then relaxed all but the semiconductor's middle in r²SCAN (PAW, 480 eV). A barrier joins r²SCAN's Fermi level to the bulk's HSE06 band edges through the electrostatic potential in that middle, with spin–orbit coupling in the valence edge. It and the interface energy are means of the cell's two interfaces. The interface energy is against the bulk semiconductor and the strained contact, whose strain energy is the learned potential's, at the chemical potentials given, which are in the middle of any range that is left free, and against the pure element for any added atoms. That with no reservoir has each cell at the potentials that favour it least, of those that the two crystals allow. A relaxation has settled once its forces are under 0.12 eV/Å and the next step promises under 0.03 eV, or once they are under 0.35 eV/Å and two steps have gained under 0.03 eV.", "check_against_measurements": {"summary": "The calculated electron barriers were compared with 84 published values, for cleanly laid metals and a few silicides on 16 semiconductors, and their difference between two semiconductors under one contact was 0.42 eV off (root mean square), or 0.38 eV without two partly finished cases. Diamond, SiC, GaN and ZnO were then set aside, as their barriers had been 0.6 to 1.2 eV off in separate checks of changing the contact, and on the other eleven it was 0.30 eV off, against 0.58 eV for predicting none, with barriers that were 0.16 eV too low on average, and nearly 0.4 eV on ZnS, ZnTe and CdTe. The difference between two contacts on one III–V crystal was worse than predicting none, and so was that between two nitrides or other such compounds on Si or Ge. On Ge, counting a later comparison, six of the seven contacts that were calculated under 0.35 eV measure 0.49 to 0.60. The ordered alloys, InAs, GaSb, AlSb, AlP, BP, BAs, BeTe, CdSe, the polar faces of CdS, compound contacts on any of these but Si and Ge, hole barriers, interface energies and the effect of changing the face are unchecked.", "properties": {"electron barrier": {"bar": "missed, with an error in a change of 0.42 eV, against a bar of 0.40 and 1.50 for predicting no change, once two partly finished cases are counted", "least_change_taken_as_resolved": "0.45 eV"}}, "failed": {"a barrier's change between two contacts on one III–V crystal": "an error in a change of 0.22 eV, against a bar of 0.40 and 0.17 for predicting no change", "a barrier's change between two nitrides or other such compounds on Si or Ge": "an error in a change of 0.36 eV, against a bar of 0.40 and 0.26 for predicting no change"}}, "notes": ["every interface is clean and at 0 K; the search lets the outer 3 to 4 Å of each crystal mix, which for a reactive metal can take up most or all of the contact, as that may be only 11 Å thick", "the search is short and can miss the lowest arrangement, and the barriers have no image lowering or band bending", "the k-mesh is shifted to leave out the zone's centre, so states at a band's very edge aren't sampled; a negative barrier means that the Fermi level lies in the band, and its size is rough", "VASP supplied the band edges' small steps from the k-mesh to the true extrema, and the spin–orbit shift"], "caution": "Some of these results are doubtful; see the notes after them.", "electron_barrier_eV": 1.06, "hole_barrier_eV": 0.89, "hse06_band_gap_eV": 1.95, "interface_energy_J_per_m2": 0.93, "interface_energy_with_no_reservoir_J_per_m2": 1.31, "values_are": "means over the cells", "cells_without_a_result": 0, "barrier_standard_error_eV": 0.1, "barrier_standard_error_is": "from the 0.14 eV by which such a contact's cells usually scatter", "chemical_potentials_against_the_elements_eV": {"B": -0.48, "P": -0.48, "In": 0.0}, "cells": [{"contact_face": "(001)", "contact_strains_percent": [-1.2, -1.2], "area_angstrom2": 51.3, "formula": "B45In28P50", "electron_barrier_eV": 1.11, "hole_barrier_eV": 0.84, "interface_energy_J_per_m2": 0.87, "k_mesh": [4, 4, 1], "largest_force_eV_per_angstrom": 0.11, "relaxation_settled": true, "thickest_mixed_layer_angstrom": 0.0, "contact_atoms": 28, "contact_atoms_over_3.6_angstrom_from_the_semiconductors": 20, "structure_from_the_learned_potential": {"lattice_angstrom": [[3.205, 6.409, 0.0], [-6.409, 3.205, 0.0], [0.411, -4.939, 37.785]], "species": ["In", "In", "In", "In", "In", "In", "In", "In", "In", "P", "P", "P", "P", "P", "B", "B", "B", "B", "B", "P", "P", "P", "P", "P", "B", "B", "B", "B", "B", "P", "P", "P", "P", "P", "B", "B", "B", "B", "B", "P", "P", "P", "P", "P", "B", "B", "B", "B", "B", "P", "P", "P", "P", "P", "B", "B", "B", "B", "B", "P", "P", "P", "P", "P", "B", "B", "B", "B", "B", "P", "P", "P", "P", "P", "B", "B", "B", "B", "B", "P", "P", "P", "P", "P", "B", "B", "B", "B", "B", "P", "P", "P", "P", "P", "B", "B", "B", "B", "B", "P", "P", "P", "P", "P", "In", "In", "In", "In", "In", "In", "In", "In", "In", "In", "In", "In", "In", "In", "In", "In", "In", "In", "In"], "cartesian_positions_angstrom": [[-1.006, 0.812, -16.294], [-3.463, 4.16, -14.363], [-0.505, 5.543, -14.528], [0.874, 3.034, -15.375], [-3.156, 8.24, -14.438], [-1.338, 3.125, -12.713], [1.534, 6.695, -12.673], [-1.417, 7.652, -12.179], [-5.068, 5.108, -12.162], [-4.804, 3.194, -10.33], [-1.593, 3.726, -10.187], [1.636, 3.608, -10.152], [1.607, 5.893, -10.184], [-1.615, 5.995, -10.128], [-3.222, 3.274, -9.142], [-3.178, 9.54, -9.139], [0.003, 3.307, -9.074], [0.015, 6.303, -9.059], [-3.198, 6.411, -9.027], [-0.023, 1.602, -8.045], [-3.169, 1.604, -8.04], [-3.265, 4.81, -7.918], [-3.14, 8.01, -7.917], [0.007, 4.8, -7.832], [-1.595, 1.607, -6.862], [-4.853, 4.806, -6.82], [-1.55, 8.011, -6.82], [-1.63, 4.807, -6.781], [1.643, 4.807, -6.776], [-4.803, 3.204, -5.677], [1.6, 3.2, -5.664], [1.619, 6.427, -5.681], [-1.609, 3.192, -5.679], [-1.59, 6.414, -5.664], [0.014, 6.411, -4.539], [-3.2, 3.204, -4.54], [-3.2, 6.41, -4.534], [0.004, 0.001, -4.54], [-0.003, 3.202, -4.538], [-3.205, 1.602, -3.399], [-3.205, 4.807, -3.399], [-3.205, 8.012, -3.399], [0.0, 1.602, -3.399], [0.0, 4.807, -3.399], [1.602, 4.807, -2.266], [-1.602, 1.602, -2.266], [-1.602, 4.807, -2.266], [-1.602, 8.012, -2.266], [-4.807, 4.807, -2.266], [1.602, 6.409, -1.133], [-1.602, 3.205, -1.133], [-1.602, 6.409, -1.133], [-4.807, 3.205, -1.133], [1.602, 3.205, -1.133], [-3.205, 6.409, 0.0], [0.0, 0.0, 0.0], [0.0, 3.205, 0.0], [0.0, 6.409, 0.0], [-3.205, 3.205, 0.0], [-3.205, 8.012, 1.133], [0.0, 1.602, 1.133], [0.0, 4.807, 1.133], [-3.205, 1.602, 1.133], [-3.205, 4.807, 1.133], [-1.602, 4.807, 2.266], [-1.602, 8.012, 2.266], [-4.807, 4.807, 2.266], [1.602, 4.807, 2.266], [-1.602, 1.602, 2.266], [-1.602, 6.409, 3.399], [-4.807, 3.205, 3.399], [1.602, 3.205, 3.399], [1.602, 6.409, 3.399], [-1.602, 3.205, 3.399], [0.001, 3.203, 4.534], [0.001, 6.4, 4.537], [-3.205, 3.205, 4.527], [-3.206, 6.42, 4.537], [-0.001, 0.004, 4.534], [0.011, 4.792, 5.679], [-3.193, 1.597, 5.66], [-3.215, 4.812, 5.659], [-3.217, 8.028, 5.679], [-0.002, 1.603, 5.674], [-1.595, 8.045, 6.773], [-1.609, 4.777, 6.776], [-4.811, 4.858, 6.812], [-1.6, 1.552, 6.816], [1.602, 4.807, 6.857], [-1.604, 6.413, 7.831], [-1.612, 3.141, 7.91], [-4.798, 3.269, 7.907], [1.605, 3.231, 8.036], [1.6, 6.382, 8.038], [-3.206, 3.206, 9.036], [-0.106, 6.402, 9.066], [-3.102, 6.42, 9.065], [-6.333, 3.224, 9.129], [-0.075, 3.185, 9.129], [-0.416, 8.025, 10.141], [-2.796, 4.796, 10.137], [-2.684, 8.02, 10.181], [-0.535, 4.799, 10.175], [0.004, 1.602, 10.314], [-1.908, 1.273, 12.12], [-4.488, 5.15, 12.13], [0.126, 4.838, 12.694], [-3.417, 8.01, 12.676], [-1.705, 6.355, 14.476], [-3.879, 4.345, 14.835], [-2.414, 1.697, 14.912], [0.22, 3.241, 15.225], [3.167, 6.17, 15.323], [-2.096, 3.479, 17.376], [-4.065, 5.907, 17.582], [0.773, 5.626, 17.132], [-4.721, 1.374, 17.24], [-0.252, 1.665, 18.872], [-0.168, 3.454, 21.468], [-1.269, 5.625, 19.57], [2.416, 5.019, 19.767], [-2.279, 1.109, 21.115], [-4.223, 3.08, 19.692]]}, "structure_relaxed_in_r2scan": {"lattice_angstrom": [[3.205, 6.409, 0.0], [-6.409, 3.205, 0.0], [0.04, -4.775, 38.091]], "species": ["In", "In", "In", "In", "In", "In", "In", "In", "In", "P", "P", "P", "P", "P", "B", "B", "B", "B", "B", "P", "P", "P", "P", "P", "B", "B", "B", "B", "B", "P", "P", "P", "P", "P", "B", "B", "B", "B", "B", "P", "P", "P", "P", "P", "B", "B", "B", "B", "B", "P", "P", "P", "P", "P", "B", "B", "B", "B", "B", "P", "P", "P", "P", "P", "B", "B", "B", "B", "B", "P", "P", "P", "P", "P", "B", "B", "B", "B", "B", "P", "P", "P", "P", "P", "B", "B", "B", "B", "B", "P", "P", "P", "P", "P", "B", "B", "B", "B", "B", "P", "P", "P", "P", "P", "In", "In", "In", "In", "In", "In", "In", "In", "In", "In", "In", "In", "In", "In", "In", "In", "In", "In", "In"], "cartesian_positions_angstrom": [[-0.312, 0.563, -16.509], [-3.666, 3.832, -14.498], [-0.501, 5.412, -14.282], [1.094, 3.115, -15.426], [-3.153, 8.192, -14.359], [-1.434, 3.144, -12.695], [1.552, 6.69, -12.655], [-1.316, 7.685, -12.158], [-5.097, 5.115, -12.228], [-4.82, 3.212, -10.312], [-1.614, 3.711, -10.153], [1.614, 3.61, -10.148], [1.591, 5.923, -10.156], [-1.623, 6.006, -10.112], [-3.243, 3.273, -9.123], [-3.189, 9.551, -9.124], [-0.007, 3.303, -9.067], [-0.002, 6.315, -9.047], [-3.215, 6.41, -9.032], [-0.031, 1.607, -8.023], [-3.191, 1.603, -8.016], [-3.275, 4.816, -7.905], [-3.157, 8.005, -7.909], [-0.006, 4.803, -7.831], [-1.608, 1.604, -6.848], [-4.862, 4.809, -6.808], [-1.568, 8.014, -6.809], [-1.64, 4.808, -6.771], [1.626, 4.802, -6.77], [-4.812, 3.206, -5.672], [1.589, 3.199, -5.656], [1.606, 6.418, -5.674], [-1.618, 3.193, -5.673], [-1.606, 6.416, -5.661], [-0.001, 6.41, -4.534], [-3.212, 3.204, -4.533], [-3.211, 6.41, -4.529], [-0.002, 0.001, -4.534], [-0.013, 3.204, -4.53], [-3.205, 1.602, -3.399], [-3.205, 4.807, -3.399], [-3.205, 8.012, -3.399], [0.0, 1.602, -3.399], [0.0, 4.807, -3.399], [1.602, 4.807, -2.266], [-1.602, 1.602, -2.266], [-1.602, 4.807, -2.266], [-1.602, 8.012, -2.266], [-4.807, 4.807, -2.266], [1.602, 6.409, -1.133], [-1.602, 3.205, -1.133], [-1.602, 6.409, -1.133], [-4.807, 3.205, -1.133], [1.602, 3.205, -1.133], [-3.205, 6.409, 0.0], [0.0, 0.0, 0.0], [0.0, 3.205, 0.0], [0.0, 6.409, 0.0], [-3.205, 3.205, 0.0], [-3.205, 8.012, 1.133], [0.0, 1.602, 1.133], [0.0, 4.807, 1.133], [-3.205, 1.602, 1.133], [-3.205, 4.807, 1.133], [-1.602, 4.807, 2.266], [-1.602, 8.012, 2.266], [-4.807, 4.807, 2.266], [1.602, 4.807, 2.266], [-1.602, 1.602, 2.266], [-1.602, 6.409, 3.399], [-4.807, 3.205, 3.399], [1.602, 3.205, 3.399], [1.602, 6.409, 3.399], [-1.602, 3.205, 3.399], [0.0, 3.2, 4.534], [-0.0, 6.402, 4.533], [-3.205, 3.207, 4.53], [-3.206, 6.419, 4.532], [-0.0, 0.005, 4.537], [0.005, 4.796, 5.673], [-3.198, 1.598, 5.656], [-3.212, 4.816, 5.656], [-3.216, 8.022, 5.674], [0.002, 1.605, 5.678], [-1.596, 8.042, 6.768], [-1.612, 4.779, 6.773], [-4.804, 4.855, 6.811], [-1.605, 1.557, 6.809], [1.599, 4.809, 6.842], [-1.607, 6.412, 7.834], [-1.611, 3.147, 7.905], [-4.798, 3.261, 7.904], [1.6, 3.238, 8.015], [1.6, 6.383, 8.017], [-3.205, 3.204, 9.034], [-0.098, 6.403, 9.062], [-3.117, 6.416, 9.057], [-6.341, 3.222, 9.115], [-0.069, 3.194, 9.113], [-0.402, 8.021, 10.135], [-2.814, 4.798, 10.124], [-2.704, 8.014, 10.163], [-0.518, 4.801, 10.166], [0.009, 1.611, 10.276], [-1.851, 1.201, 12.11], [-4.528, 5.111, 12.159], [0.123, 4.707, 12.733], [-3.416, 8.137, 12.689], [-1.607, 6.451, 14.433], [-3.856, 4.582, 14.928], [-2.362, 1.919, 14.829], [0.306, 3.367, 15.478], [3.225, 6.286, 15.36], [-2.135, 3.346, 17.529], [-4.025, 5.779, 18.043], [0.907, 5.763, 17.227], [-4.762, 1.271, 17.226], [-0.343, 1.512, 19.058], [0.047, 3.248, 21.646], [-1.085, 5.457, 19.72], [2.245, 4.997, 20.042], [-2.3, 1.102, 21.456], [-4.27, 2.798, 19.8]]}}, {"contact_face": "(001)", "contact_strains_percent": [-1.2, -1.2], "area_angstrom2": 41.1, "formula": "B40In23P44", "electron_barrier_eV": 1.01, "hole_barrier_eV": 0.94, "interface_energy_J_per_m2": 0.99, "rough_electron_barriers_at_the_semiconductors_upper_and_lower_faces_from_the_field_in_its_middle_eV": [1.09, 0.94], "k_mesh": [4, 4, 1], "largest_force_eV_per_angstrom": 0.109, "relaxation_settled": true, "thickest_mixed_layer_angstrom": 0.0, "contact_atoms": 23, "contact_atoms_over_3.6_angstrom_from_the_semiconductors": 16, "structure_from_the_learned_potential": {"lattice_angstrom": [[6.409, 0.0, 0.0], [0.0, 6.409, 0.0], [-1.453, -2.968, 40.438]], "species": ["In", "In", "In", "In", "In", "In", "In", "P", "P", "P", "P", "B", "B", "B", "B", "P", "P", "P", "P", "B", "B", "B", "B", "P", "P", "P", "P", "B", "B", "B", "B", "P", "P", "P", "P", "B", "B", "B", "B", "P", "P", "P", "P", "B", "B", "B", "B", "P", "P", "P", "P", "B", "B", "B", "B", "P", "P", "P", "P", "B", "B", "B", "B", "P", "P", "P", "P", "B", "B", "B", "B", "P", "P", "P", "P", "B", "B", "B", "B", "P", "P", "P", "P", "B", "B", "B", "B", "P", "P", "P", "P", "In", "In", "In", "In", "In", "In", "In", "In", "In", "In", "In", "In", "In", "In", "In", "In"], "cartesian_positions_angstrom": [[3.261, 4.804, -15.379], [6.29, 4.811, -14.71], [6.469, 1.607, -14.737], [3.479, 1.598, -14.749], [1.844, 3.315, -12.748], [1.836, 6.312, -12.748], [4.686, 4.799, -12.17], [4.81, 2.781, -10.216], [4.811, 0.42, -10.218], [1.606, 2.73, -10.152], [1.607, 0.476, -10.152], [3.224, 3.102, -9.076], [6.396, 3.104, -9.082], [3.224, 0.105, -9.076], [6.397, 0.102, -9.082], [3.208, 4.808, -8.052], [6.409, 4.807, -8.056], [3.217, 1.603, -7.83], [6.405, 1.603, -7.834], [1.603, 4.808, -6.877], [4.81, 4.808, -6.874], [1.605, 1.603, -6.744], [4.811, 1.603, -6.731], [1.604, -0.023, -5.672], [1.604, 3.229, -5.673], [4.809, -0.024, -5.667], [4.809, 3.23, -5.667], [3.206, 3.22, -4.534], [3.206, -0.014, -4.534], [6.412, 3.22, -4.534], [6.412, -0.014, -4.534], [3.205, 4.807, -3.399], [3.205, 1.602, -3.399], [6.409, 4.807, -3.399], [6.409, 1.602, -3.399], [4.807, 1.602, -2.266], [4.807, 4.807, -2.266], [1.602, 1.602, -2.266], [1.602, 4.807, -2.266], [4.807, 3.205, -1.133], [4.807, 0.0, -1.133], [1.602, 3.205, -1.133], [1.602, 0.0, -1.133], [0.0, 0.0, 0.0], [0.0, 3.205, 0.0], [3.205, 0.0, 0.0], [3.205, 3.205, 0.0], [0.0, 1.602, 1.133], [0.0, 4.807, 1.133], [3.205, 1.602, 1.133], [3.205, 4.807, 1.133], [1.602, 4.807, 2.266], [1.602, 1.602, 2.266], [4.807, 4.807, 2.266], [4.807, 1.602, 2.266], [1.602, 0.0, 3.399], [1.602, 3.205, 3.399], [4.807, 0.0, 3.399], [4.807, 3.205, 3.399], [3.204, 3.205, 4.544], [3.204, 0.001, 4.544], [0.0, 3.205, 4.527], [0.0, 0.001, 4.527], [3.203, 4.807, 5.686], [3.204, 1.602, 5.687], [-0.001, 4.807, 5.655], [-0.002, 1.602, 5.656], [1.58, 4.807, 6.807], [4.827, 4.806, 6.805], [4.827, 1.602, 6.808], [1.58, 1.602, 6.806], [4.833, 3.204, 7.941], [1.57, 3.204, 7.942], [4.834, 6.407, 7.941], [1.57, 6.409, 7.942], [3.202, 3.204, 9.002], [3.202, 6.408, 9.002], [6.406, 3.205, 9.152], [6.406, -0.001, 9.153], [3.2, 1.601, 10.098], [3.2, 4.806, 10.099], [6.403, 4.806, 10.331], [6.405, 1.602, 10.329], [1.698, 4.808, 11.348], [1.698, 1.603, 11.348], [4.7, 4.806, 11.352], [4.702, 1.601, 11.349], [2.069, 6.409, 12.44], [2.068, 3.204, 12.44], [4.329, 6.409, 12.445], [4.329, 3.202, 12.444], [1.516, 6.307, 15.074], [1.524, 3.103, 15.076], [4.857, -0.062, 15.089], [4.862, 3.144, 15.088], [3.165, 0.129, 17.735], [3.184, 3.307, 17.74], [6.397, 0.208, 17.918], [6.415, 3.403, 17.916], [1.404, 5.016, 20.486], [1.621, 1.805, 20.347], [4.639, 4.99, 20.192], [4.846, 1.792, 20.425], [6.321, 0.188, 23.107], [6.309, 3.467, 23.109], [3.205, 0.178, 22.785], [3.195, 3.477, 22.772]]}, "structure_relaxed_in_r2scan": {"lattice_angstrom": [[6.409, 0.0, 0.0], [0.0, 6.409, 0.0], [-1.716, -2.947, 40.21]], "species": ["In", "In", "In", "In", "In", "In", "In", "P", "P", "P", "P", "B", "B", "B", "B", "P", "P", "P", "P", "B", "B", "B", "B", "P", "P", "P", "P", "B", "B", "B", "B", "P", "P", "P", "P", "B", "B", "B", "B", "P", "P", "P", "P", "B", "B", "B", "B", "P", "P", "P", "P", "B", "B", "B", "B", "P", "P", "P", "P", "B", "B", "B", "B", "P", "P", "P", "P", "B", "B", "B", "B", "P", "P", "P", "P", "B", "B", "B", "B", "P", "P", "P", "P", "B", "B", "B", "B", "P", "P", "P", "P", "In", "In", "In", "In", "In", "In", "In", "In", "In", "In", "In", "In", "In", "In", "In", "In"], "cartesian_positions_angstrom": [[3.375, 4.814, -15.148], [6.458, 4.804, -14.786], [6.507, 1.602, -14.904], [3.412, 1.608, -14.947], [1.854, 3.302, -12.793], [1.832, 6.331, -12.798], [4.719, 4.808, -12.257], [4.803, 2.788, -10.229], [4.801, 0.414, -10.228], [1.596, 2.743, -10.162], [1.595, 0.462, -10.162], [3.215, 3.107, -9.09], [6.388, 3.108, -9.09], [3.214, 0.097, -9.089], [6.388, 0.095, -9.091], [3.203, 4.807, -8.051], [6.401, 4.806, -8.052], [3.21, 1.602, -7.85], [6.402, 1.601, -7.85], [1.598, 4.806, -6.882], [4.803, 4.806, -6.877], [1.602, 1.602, -6.754], [4.807, 1.602, -6.742], [1.602, -0.021, -5.68], [1.601, 3.226, -5.679], [4.806, -0.023, -5.674], [4.806, 3.226, -5.674], [3.204, 3.22, -4.538], [3.204, -0.015, -4.538], [6.41, 3.22, -4.538], [6.41, -0.015, -4.538], [3.205, 4.807, -3.399], [3.205, 1.602, -3.399], [6.409, 4.807, -3.399], [6.409, 1.602, -3.399], [4.807, 1.602, -2.266], [4.807, 4.807, -2.266], [1.602, 1.602, -2.266], [1.602, 4.807, -2.266], [4.807, 3.205, -1.133], [4.807, 0.0, -1.133], [1.602, 3.205, -1.133], [1.602, 0.0, -1.133], [0.0, 0.0, 0.0], [0.0, 3.205, 0.0], [3.205, 0.0, 0.0], [3.205, 3.205, 0.0], [0.0, 1.602, 1.133], [0.0, 4.807, 1.133], [3.205, 1.602, 1.133], [3.205, 4.807, 1.133], [1.602, 4.807, 2.266], [1.602, 1.602, 2.266], [4.807, 4.807, 2.266], [4.807, 1.602, 2.266], [1.602, 0.0, 3.399], [1.602, 3.205, 3.399], [4.807, 0.0, 3.399], [4.807, 3.205, 3.399], [3.204, 3.203, 4.545], [3.204, -0.002, 4.544], [-0.001, 3.203, 4.528], [-0.001, -0.0, 4.528], [3.203, 4.805, 5.689], [3.203, 1.599, 5.69], [-0.002, 4.805, 5.658], [-0.001, 1.601, 5.66], [1.577, 4.801, 6.811], [4.827, 4.802, 6.813], [4.827, 1.597, 6.813], [1.579, 1.598, 6.813], [4.831, 3.199, 7.952], [1.572, 3.2, 7.951], [4.829, 6.402, 7.952], [1.573, 6.402, 7.95], [3.2, 3.195, 9.018], [3.199, 6.398, 9.02], [6.407, 3.198, 9.16], [6.406, -0.007, 9.158], [3.201, 1.591, 10.12], [3.199, 4.794, 10.127], [6.405, 4.8, 10.332], [6.407, 1.594, 10.33], [1.691, 4.797, 11.372], [1.695, 1.594, 11.365], [4.707, 4.798, 11.367], [4.707, 1.593, 11.36], [2.056, 6.4, 12.468], [2.055, 3.189, 12.47], [4.348, 6.402, 12.462], [4.347, 3.189, 12.461], [1.488, 6.118, 15.16], [1.49, 2.988, 15.171], [4.884, -0.257, 15.146], [4.884, 3.064, 15.156], [3.178, 0.339, 17.792], [3.17, 3.529, 17.83], [6.378, 0.319, 17.999], [6.369, 3.534, 18.035], [1.522, 5.09, 20.335], [1.65, 1.878, 20.277], [4.668, 5.105, 20.236], [4.781, 1.892, 20.314], [6.426, 0.196, 22.851], [6.412, 3.497, 22.847], [3.309, 0.222, 22.864], [3.306, 3.45, 22.862]]}}], "notes_on_the_results": {"notes": ["in cells 1 and 2 the two interfaces together are rich in the semiconductor's anions, as the search could choose among a face's endings and add atoms; a real contact with fewer to draw on could have another barrier", "the search could add or remove atoms at the chemical potentials given, as if from a reservoir, and the interface energy includes what that gained; had the two crystals been their only source, with pure elements left over, the same cells would give 1.31 J/m², or less if those elements reacted in turn", "in cell 1 the thin contact has sheared, changed its structure or lost its order, as most atoms in its middle have left its crystal's sites, and the interface energy includes what that gained", "the learned potential has this contact's own cell up to 4% from r²SCAN's, so its choice of cells, and the strain energy that the interface energy rests on, are less sure"]}, "run_times": ["structure search with the learned potential PET-MAD, 2 runs (107 to 123 atoms): 482 to 672 s each on 16 vCPUs (AMD EPYC).", "r²SCAN relaxation in our DFT code, 2 runs (107 to 123 atoms): 65 to 260 s each on 16 vCPUs (Intel Xeon).", "r²SCAN single point in our DFT code (123 atoms): 217 s on 16 vCPUs (AMD EPYC).", "r²SCAN single point in our DFT code (107 atoms): 61 s on 16 vCPUs (AMD EPYC)."]}